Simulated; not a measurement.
{"title": "On LiF(100), SiI(CH₃)₃ hands one I to one Li atom, and leaves with one of the surface's halogen atoms", "sort": "barrier of a ligand exchange", "process": "A model of a step in thermal atomic layer etching. Materials and reagents are varied systematically, so this pair needn't be a known or workable etch.", "equation": "F* + SiI(CH₃)₃ → I* + SiF(CH₃)₃", "notation": "A star marks what is bound to the surface. Each gas is the one written molecule, though some would condense or form dimers, as those of Al and Ga do strongly.", "surface": "LiF(100). The reacting atom is one of the top Li atoms, chosen for its low coordination. It starts with 5 F as neighbours, of which no F is terminal. Only paths that hand the ligand to that atom were searched.", "series": [{"series": "On fluorides and fluorinated surfaces, SiI(CH₃)₃ hands one I to a metal atom, and leaves with one of the surface's halogen atoms", "what_changes": "the surface", "here": "LiF(100)"}, {"series": "On LiF(100), a reagent hands one I to one Li atom, and leaves with one of the surface's halogen atoms", "what_changes": "the reagent", "here": "SiI(CH₃)₃"}, {"series": "On LiF(100), Si(CH₃)₃L hands one L to one Li atom, and leaves with one of the surface's halogen atoms", "what_changes": "the ligand L", "here": "I"}], "method": {"slab": "The slab was cut from the crystal, at r²SCAN+rVV10's lattice, as a stoichiometric and nonpolar one whose ending the learned potential PET-MAD chose. Both its sides were relaxed in r²SCAN+rVV10 before its lowest atoms were held. For this record DFT relaxed all but the 60 held atoms of the slab's 150 (Li₇₅F₇₅), in a periodic cell of 11.58 by 11.58 Å at 118° (1.18 nm²) that is 27.5 Å high.", "dft": "Plane-wave PAW DFT, with a cutoff of 570 eV (around which the plane waves fade out), the Γ point alone, Gaussian smearing of 0.02 eV and a dipole correction. Each gas is one molecule in a box, at the same cutoff. Structures were converged on r²SCAN+rVV10's own forces, to 0.03 eV/Å unless a doubt says otherwise, by our optimiser, in which a learned potential only chooses the next point. Each energy is then a single point with a search for lower electronic states, magnetic ones included. The values in HSE06-D3(BJ), rev-vdW-DF2, RPBE and ωB97M-V are such single points on r²SCAN+rVV10's structures, and not those methods' own minima or saddles. RPBE has no dispersion term, so can put a state that dispersion binds, as it does a large adsorbed molecule, far too high.", "search": "Paths were searched with the potential PET-MAD (PET-MAD-S 1.6, learned from r²SCAN without spin), with D3(BJ) added. From 16 choices of reacting atoms it relaxed 210 poses with the bonds half made, tried to climb from 38 of them to saddles, and drove the bonds from 20 other starts, and found 21 paths, repeats included. The choices were of these sorts: Si goes to a bridging F of the same Li atom; Si goes to a bridging F that isn't bonded to that Li atom. 4 of the lowest paths were then tried in DFT. The record gives one that runs downhill from the gas if there is one, and otherwise the lowest, preferring those without side reactions. Each saddle has a negative curvature in DFT, and was followed down on both sides. A lower path, or another reaction altogether, may exist. Any barrier between the gas and the path's start wasn't searched for in DFT. Where a path's products lie above its saddle, it was ranked mostly by their energy in the potential. The potential also searched for deeper bound states, from about 30 starts in which the ligand had already passed. In r²SCAN+rVV10, none had a rise to the products over 0.1 eV above the path's largest.", "zero_point_terms": "They are harmonic, from the vibrations of 15 atoms at and around the reacting bonds, with all the others held. None is given for a value whose free molecule isn't wholly among those atoms.", "warnings": "The optimiser's points go through the program's interface for dynamics, which can warn of a trajectory's energy whenever the search jumps to an unrelated structure. A real change of electronic state at a given structure shows against its single point, and is then listed as a doubt."}, "known_errors": ["This sort missed our check against the temperatures at which chlorosilanes begin to exchange Cl for F on fluoride powders, which tests only an order. Over 14 cases, the path's highest point over the free reagent in r²SCAN+rVV10 put 16 of 22 like pairs (73%) in the measured order, where the mark was 75% and chance gives 50%. No other reagent or sort of surface was tested. Si(CH₃)₄, which doesn't react, lay above SiCl₄ on 5 of the 5 fluorides that have both values, where the mark was 5 of 6. No single step's measured barrier was found.", "A search with twice the effort and another seed led DFT to a highest saddle or a product over 0.1 eV lower in 8 of 28 repeated cases (by up to 1.19 eV), and to another sort of outcome in 3. On bare oxides alone, it found a lower one in 4 of 7. A finer k-mesh changed 14 cases' energies by 0.003 eV on average (0.4% of their mean size), and by at most 0.01.", "Molecules and crystals passed our check of the changes between like cases, against measured or tabulated enthalpies, which include the vibrations that these energies lack. r²SCAN+rVV10's mean errors, with their shares of the enthalpies' mean size, were 0.17 eV (5%) for 19 sublimations of halides, 0.10 eV (9%) for 13 gaseous dimers and adducts, 0.31 eV (33%) for 9 gas reactions that each exchange two to four F for Cl (half of it from InF₃ alone) and 0.33 eV (35%) for 4 reactions that form gaseous acetylacetonates. In the first two groups its values mostly lie above the enthalpies. On r²SCAN+rVV10's structures the four shares were 4, 8, 50 and 52% in HSE06-D3(BJ); 11, 10, 39 and 46% in rev-vdW-DF2; 43, 42, 41 and 53% in RPBE; 4, 5, 35 and 24% in ωB97M-V.", "Energies are electronic ones, extrapolated to no smearing, with no zero-point, thermal or entropy terms and no spin–orbit coupling. They hold for this slab and coverage, and the slab's size wasn't varied for this case."], "doubts": ["Some of these results are doubtful; see the notes after them."], "reacting_bonds": {"site_and_mechanism": "Si goes to a bridging F of the same Li atom", "bonds_to_form": ["I152–Li52", "Si151–F129"], "bonds_to_break": ["Si151–I152"], "bonds_free_to_break_or_stay": ["F129–Li52"]}, "outcome": "One saddle was found on the path. The step's largest rise is from the path's start to the products apart.", "values": [{"quantity": "barrier", "definition": "The energy of the saddle less that of the path's start.", "eV": {"r²SCAN+rVV10": 1.33, "HSE06-D3(BJ)": 1.33, "rev-vdW-DF2": 1.33, "RPBE": 1.56, "ωB97M-V": 1.33}, "agreement": "The slab's 4 methods with dispersion span 0.00 eV, or 0% of r²SCAN+rVV10's value.", "zero_point_term_to_add_eV": {"r²SCAN+rVV10": -0.02}}, {"quantity": "saddle's energy from the gas", "definition": "The energy of the saddle less that of the reactants apart. It's negative where the saddle lies below the gas's level.", "eV": {"r²SCAN+rVV10": 0.97, "HSE06-D3(BJ)": 0.68, "rev-vdW-DF2": 1.06, "RPBE": 1.87, "ωB97M-V": 0.97}, "agreement": "The slab's 4 methods with dispersion agree on the sign, and span 0.38 eV, or 39% of r²SCAN+rVV10's value. RPBE, without dispersion, has the same sign as r²SCAN+rVV10."}, {"quantity": "reverse barrier", "definition": "The energy of the saddle less that of the path's end.", "eV": {"r²SCAN+rVV10": 0.89, "HSE06-D3(BJ)": 0.95, "rev-vdW-DF2": 0.83, "RPBE": 0.92, "ωB97M-V": 0.94}, "agreement": "The slab's 4 methods with dispersion span 0.12 eV, or 13% of r²SCAN+rVV10's value.", "zero_point_term_to_add_eV": {"r²SCAN+rVV10": -0.05}}, {"quantity": "largest rise", "definition": "Each method's own largest rise from one state to a later one, between the reactants and the products, among the states that it calculated. In r²SCAN+rVV10 it's from the path's start to the products apart.", "eV": {"r²SCAN+rVV10": 1.59, "HSE06-D3(BJ)": 1.71, "rev-vdW-DF2": 1.45, "RPBE": 1.87, "ωB97M-V": 1.51}, "agreement": "The slab's 4 methods with dispersion span 0.26 eV, or 16% of r²SCAN+rVV10's value."}, {"quantity": "adsorption energy", "definition": "The energy of the path's start less that of the reactants apart. It's negative where the gas binds, before it reacts. Only places near the reacting sites were searched.", "eV": {"r²SCAN+rVV10": -0.36, "HSE06-D3(BJ)": -0.65, "rev-vdW-DF2": -0.27, "RPBE": 0.3, "ωB97M-V": -0.35}, "agreement": "The slab's 4 methods with dispersion agree on the sign, and span 0.38 eV, or 106% of r²SCAN+rVV10's value. RPBE, without dispersion, has the opposite sign to r²SCAN+rVV10."}, {"quantity": "reaction energy", "definition": "The energy of the products apart less that of the reactants apart. It's negative where the step releases energy. The surface after was relaxed from this path's end, and may not be in its lowest form.", "eV": {"r²SCAN+rVV10": 1.23, "HSE06-D3(BJ)": 1.06, "rev-vdW-DF2": 1.18, "RPBE": 0.96, "ωB97M-V": 1.16}, "agreement": "The slab's 4 methods with dispersion agree on the sign, and span 0.17 eV, or 14% of r²SCAN+rVV10's value. RPBE, without dispersion, has the same sign as r²SCAN+rVV10."}, {"quantity": "reaction energy before anything leaves", "definition": "The energy of the path's end less that of the reactants apart.", "eV": {"r²SCAN+rVV10": 0.08, "HSE06-D3(BJ)": -0.28, "rev-vdW-DF2": 0.23, "RPBE": 0.95, "ωB97M-V": 0.04}, "agreement": "The slab's 4 methods with dispersion disagree on the sign, and span 0.51 eV. RPBE, without dispersion, has the same sign as r²SCAN+rVV10."}, {"quantity": "desorption energy of what leaves", "definition": "The energy of the products apart less that of the path's end. It includes the surface's relaxation afterwards, and no barrier to it was searched for.", "eV": {"r²SCAN+rVV10": 1.15, "HSE06-D3(BJ)": 1.34, "rev-vdW-DF2": 0.95, "RPBE": 0.02, "ωB97M-V": 1.12}, "agreement": "The slab's 4 methods with dispersion agree on the sign, and span 0.39 eV, or 34% of r²SCAN+rVV10's value."}, {"quantity": "reaction energy once the surface has settled", "definition": "The same equation's energy, with the surface after in the lowest form that a separate search found for the ligand on that atom. It was relaxed by DFT, at a cutoff of 570 eV throughout, and no path to it was calculated. This record's doubts don't cover that form.", "eV": {"r²SCAN+rVV10": -0.05, "rev-vdW-DF2": 0.08, "RPBE": 0.17, "HSE06-D3(BJ)": -0.26, "ωB97M-V": -0.11}, "agreement": "The slab's 4 methods with dispersion disagree on the sign, and span 0.34 eV. RPBE, without dispersion, has the opposite sign to r²SCAN+rVV10."}], "rate_constants": {"about": "log₁₀ of rates in s⁻¹ over one saddle at one site, by harmonic transition-state theory. Each takes its method's energies, and r²SCAN+rVV10's quantum vibrations of the atoms that the zero-point terms cover, with those under 50 cm⁻¹ raised to that. The spread is that of the methods with dispersion. It isn't the whole error, since tunnelling, other paths, anharmonic motion and the other atoms' entropy are left out. None is given where a barrier is too low for the theory, or from a molecule that the method binds by under 3kT. They haven't been checked against measurements, and aren't rates of growth or etching.", "tables": [{"of": "From the path's start over the saddle. The molecule can desorb instead, so this doesn't rank gases by how readily they react. The products lie above this saddle, so the whole step can be far slower.", "rates": [{"celsius": 150, "log10_per_second": {"r²SCAN+rVV10": -3.2, "HSE06-D3(BJ)": -3.1, "rev-vdW-DF2": -3.2, "RPBE": null, "ωB97M-V": -3.1}, "spread_in_decades": 0.1}, {"celsius": 250, "log10_per_second": {"r²SCAN+rVV10": -0.2, "HSE06-D3(BJ)": -0.1, "rev-vdW-DF2": -0.2, "RPBE": null, "ωB97M-V": -0.1}, "spread_in_decades": 0.1}, {"celsius": 350, "log10_per_second": {"r²SCAN+rVV10": 1.9, "HSE06-D3(BJ)": 1.9, "rev-vdW-DF2": 1.9, "RPBE": null, "ωB97M-V": 1.9}, "spread_in_decades": 0.0}]}, {"of": "Backwards from the path's end over the saddle. The molecule can desorb instead, so this doesn't rank gases by how readily they react.", "rates": [{"celsius": 150, "log10_per_second": {"r²SCAN+rVV10": 2.2, "HSE06-D3(BJ)": 1.5, "rev-vdW-DF2": 2.9, "RPBE": null, "ωB97M-V": 1.7}, "spread_in_decades": 1.4}, {"celsius": 250, "log10_per_second": {"r²SCAN+rVV10": 4.2, "HSE06-D3(BJ)": 3.6, "rev-vdW-DF2": 4.8, "RPBE": null, "ωB97M-V": 3.7}, "spread_in_decades": 1.2}, {"celsius": 350, "log10_per_second": {"r²SCAN+rVV10": 5.5, "HSE06-D3(BJ)": 5.0, "rev-vdW-DF2": 6.0, "RPBE": null, "ωB97M-V": 5.2}, "spread_in_decades": 1.0}]}]}, "states": {"about": "All of these are r²SCAN+rVV10's, unless a key names another method. An atom's number is its place in the cell, and a bonded neighbour is any atom within about 1.3 times the sum of the covalent radii, which at a saddle can be a mere contact. Energies count from the surface before the step, with any arriving gas far away. An imaginary wavenumber is from DFT's curvature along a direction that the optimiser's model gave, so its size is a lower limit. A slab's gap and edges are those of the whole thin slab at its k-points, surface states and underside included, so they aren't the material's own. Where a molecule has no bound empty level, its LUMO is a state of its box. The dipole is the whole cell's, and is positive where its positive end is on top. A bond is called parted once it's over a fifth longer than at first, so its atoms can still be bonded neighbours.", "in_order": [{"state": "the surface before the step", "is": "a minimum", "lengths_Å": {"F129–Li52": 1.99}, "bonded_neighbours_Å": {"Li52": "F110 1.95, F129 1.99, F124 1.99, F122 1.99, F123 1.99", "F129": "Li52 1.99, Li62 1.99, Li61 1.99, Li58 1.99, Li60 2.00"}, "bader_charges_e": {"Li52": 0.92, "F129": -0.91}, "gap_eV": {"r²SCAN+rVV10": 7.77, "HSE06-D3(BJ)": 8.75}, "band_edges_from_the_vacuum_eV": {"r²SCAN+rVV10": {"highest_filled": -8.18, "lowest_empty": -0.41}, "HSE06-D3(BJ)": {"highest_filled": -9.27, "lowest_empty": -0.53}}, "dipole_e_Å": -0.02}, {"state": "the arriving gas", "is": "a molecule of SiC₃H₉I", "lengths_Å": {"Si151–I152": 2.48}, "bonded_neighbours_Å": {"Si151": "C157 1.86, C161 1.86, C153 1.86, I152 2.48", "I152": "Si151 2.48"}, "bader_charges_e": {"Si151": 2.79, "I152": -0.67}, "homo_lumo_gap_eV": {"r²SCAN+rVV10": 6.0, "HSE06-D3(BJ)": 6.22}}, {"state": "the path's start", "is": "a minimum", "energy_eV": -0.36, "lengths_Å": {"I152–Li52": 3.7, "Si151–F129": 3.78, "Si151–I152": 2.49, "F129–Li52": 2.0}, "bonded_neighbours_Å": {"Li52": "F110 1.98, F122 1.98, F124 1.99, F129 2.00, F123 2.00", "F129": "Li62 1.99, Li61 1.99, Li58 2.00, Li52 2.00, Li60 2.00", "Si151": "C161 1.86, C153 1.86, C157 1.86, I152 2.49", "I152": "Si151 2.49"}, "bader_charges_e": {"Li52": 0.92, "F129": -0.91, "Si151": 2.79, "I152": -0.66, "sum over the atoms from the gas": 0.0}, "gap_eV": {"r²SCAN+rVV10": 5.7, "HSE06-D3(BJ)": 6.05}, "dipole_e_Å": 0.06}, {"state": "the saddle", "is": "a saddle", "energy_eV": 0.97, "lengths_Å": {"I152–Li52": 2.78, "Si151–F129": 1.89, "Si151–I152": 2.86, "F129–Li52": 2.43}, "angles_deg": {"Si151–I152–Li52": 82, "F129–Li52–I152": 73, "I152–Si151–F129": 79, "Li52–F129–Si151": 118}, "imaginary_wavenumber_per_cm": 91, "bonded_neighbours_Å": {"Li52": "F124 1.89, F123 2.00, F122 2.01, F110 2.18, F129 2.43, I152 2.78", "F129": "Si151 1.89, Li61 2.22, Li62 2.27, Li58 2.40, Li52 2.43", "Si151": "C157 1.87, C153 1.89, C161 1.90, F129 1.89, I152 2.86", "I152": "Li52 2.78, Si151 2.86"}, "bader_charges_e": {"Li52": 0.91, "F129": -0.93, "Si151": 2.83, "I152": -0.66}, "gap_eV": {"r²SCAN+rVV10": 4.49, "HSE06-D3(BJ)": 4.92}, "dipole_e_Å": -0.6, "other_bonds_since_the_reactants": "Li61–C153 and Li61–H156 formed, and Li58–F129 and Li60–F129 parted"}, {"state": "the path's end", "is": "a minimum", "energy_eV": 0.08, "lengths_Å": {"I152–Li52": 3.03, "Si151–F129": 1.7, "Si151–I152": 4.38, "F129–Li52": 2.55}, "bonded_neighbours_Å": {"Li52": "F124 1.83, F123 1.96, F122 2.03, F110 2.45, I152 3.03", "F129": "Si151 1.70, Li61 2.20, Li58 2.33, Li62 2.36", "Si151": "F129 1.70, C157 1.84, C161 1.84, C153 1.85", "I152": "Li53 2.83, Li52 3.03"}, "bader_charges_e": {"Li52": 0.92, "F129": -0.92, "Si151": 3.03, "I152": -0.85}, "gap_eV": {"r²SCAN+rVV10": 3.99, "HSE06-D3(BJ)": 4.27}, "dipole_e_Å": -0.58, "other_bonds_since_the_reactants": "Li53–I152 formed, and Li52–F110 and Li60–F129 parted"}, {"state": "the surface after the step", "is": "a minimum", "lengths_Å": {"I152–Li52": 2.71}, "bonded_neighbours_Å": {"Li52": "F124 1.84, F123 2.00, F122 2.04, I152 2.71", "I152": "Li52 2.71, Li53 2.85"}, "bader_charges_e": {"Li52": 0.91, "I152": -0.88}, "gap_eV": {"r²SCAN+rVV10": 3.63, "HSE06-D3(BJ)": 3.91}, "band_edges_from_the_vacuum_eV": {"r²SCAN+rVV10": {"highest_filled": -5.76, "lowest_empty": -2.13}, "HSE06-D3(BJ)": {"highest_filled": -6.16, "lowest_empty": -2.25}}, "dipole_e_Å": -1.14, "other_bonds_since_the_reactants": "Li53–I152 formed, and Li52–F110 and Li53–F109 parted"}, {"state": "the leaving gas", "is": "a molecule of SiC₃H₉F", "lengths_Å": {"Si151–F129": 1.61}, "bonded_neighbours_Å": {"F129": "Si151 1.61", "Si151": "F129 1.61, C157 1.86, C161 1.86, C153 1.86"}, "bader_charges_e": {"F129": -0.88, "Si151": 3.06}, "homo_lumo_gap_eV": {"r²SCAN+rVV10": 7.31, "HSE06-D3(BJ)": 7.63}}]}, "structures": {"about": "Positions in Å of the reacting groups and the atoms that hold them, with the vacuum along +z. The minima and saddles are r²SCAN+rVV10's. The slab is periodic in its plane, so two bonded atoms may be printed a cell apart.", "the path's start": "Li52 5.81 5.80 13.96; Li53 6.48 3.07 13.93; Li58 5.13 8.51 13.94; Li60 4.09 6.81 11.99; Li61 2.37 7.83 13.92; Li62 3.05 5.11 13.92; F110 5.79 5.79 11.98; F122 6.83 7.50 13.95; F123 4.77 4.09 13.99; F124 7.50 4.77 13.99; F129 4.08 6.81 13.99; Si151 3.58 6.56 17.74; I152 6.02 6.98 17.46; C153 2.68 8.00 16.97; H154 2.70 8.86 17.64; H155 3.15 8.32 16.04; H156 1.64 7.74 16.77; C157 3.21 4.93 16.90; H158 3.85 4.77 16.03; H159 3.40 4.10 17.59; H160 2.17 4.89 16.58; C161 3.22 6.46 19.56; H162 3.48 7.39 20.07; H163 2.15 6.28 19.72; H164 3.78 5.65 20.03", "the saddle": "Li52 5.95 5.71 14.17; Li53 6.49 3.06 13.95; Li58 5.20 8.62 14.03; Li60 4.10 6.81 11.83; Li61 2.29 7.90 14.05; Li62 3.01 5.01 14.06; F110 5.75 5.81 12.01; F122 6.78 7.52 13.88; F123 4.76 4.12 14.00; F124 7.54 4.73 13.91; F129 3.96 6.82 15.04; Si151 3.60 6.68 16.88; I152 6.43 6.20 16.86; C153 2.26 8.00 16.62; H154 1.79 8.23 17.58; H155 2.67 8.93 16.24; H156 1.47 7.66 15.95; C157 2.93 4.94 16.79; H158 3.65 4.25 16.33; H159 2.72 4.57 17.79; H160 1.99 4.90 16.22; C161 3.95 7.07 18.71; H162 4.43 8.04 18.83; H163 2.98 7.11 19.22; H164 4.58 6.32 19.18", "the path's end": "Li52 6.04 5.58 14.37; Li53 6.53 3.03 14.21; Li58 5.20 8.64 13.96; Li60 4.11 6.79 11.81; Li61 2.24 7.94 13.94; Li62 2.98 4.97 13.96; F110 5.75 5.82 11.96; F122 6.74 7.45 14.06; F123 4.72 4.18 13.99; F124 7.58 4.77 13.81; F129 3.93 6.91 14.89; Si151 3.64 7.00 16.56; I152 6.83 4.02 16.85; C153 2.24 8.20 16.77; H154 2.02 8.27 17.84; H155 2.50 9.20 16.43; H156 1.32 7.88 16.28; C157 3.14 5.28 17.02; H158 3.93 4.56 16.78; H159 2.98 5.22 18.10; H160 2.20 5.00 16.53; C161 5.21 7.65 17.27; H162 5.46 8.63 16.85; H163 5.10 7.77 18.35; H164 6.04 6.96 17.10"}, "notes_on_the_results": {"doubts": ["This path leaves the surface 1.28 eV above its lowest form, so its reaction energy, and any rise to its products, overstate what the exchange has to cost."]}, "run_times": ["search for a molecule's low forms with the learned potential OrbMol-v2, 2 runs (14 atoms): 22 to 24 s each on 8 vCPUs (AMD EPYC).", "search for the step's paths with the learned potential PET-MAD and D3(BJ) (164 atoms): 4,511 s on 16 vCPUs (AMD EPYC).", "r²SCAN+rVV10 relaxation, with the learned potential PET-MAD choosing the steps, 8 runs (150 to 164 atoms): 31 to 278 s each on 16 vCPUs (AMD EPYC, Intel Xeon, Intel Xeon 6975P-C).", "r²SCAN+rVV10 single point, with a search for lower electronic states, 11 runs (150 to 164 atoms): 37 to 147 s each on 16 vCPUs (AMD EPYC, Intel Xeon, Intel Xeon 6975P-C).", "r²SCAN+rVV10 relaxation of a molecule in the DFT code, with the learned potential PET-MAD choosing the steps, 3 runs (14 atoms): 24 to 33 s each on 8 vCPUs (AMD EPYC).", "r²SCAN+rVV10 single point of a molecule in the DFT code, with a search for lower electronic states, 5 runs (14 atoms): 28 to 60 s each on 8 vCPUs (AMD EPYC).", "r²SCAN+rVV10 search for saddles and their ends in the DFT code, with the learned potential PET-MAD choosing the steps (164 atoms): 1,205 s on 16 vCPUs (AMD EPYC).", "rev-vdW-DF2 single point of a molecule in the DFT code, with a search for lower electronic states, 4 runs (14 atoms): 27 to 38 s each on 8 vCPUs (AMD EPYC).", "RPBE single point of a molecule in the DFT code, with a search for lower electronic states, 4 runs (14 atoms): 15 to 21 s each on 8 vCPUs (AMD EPYC).", "HSE06-D3(BJ) single point of a molecule in the DFT code, with a search for lower electronic states, 3 runs (14 atoms): 38 to 40 s each on 8 vCPUs (AMD EPYC).", "ωB97M-V single point of a molecule in the DFT code, with a search for lower electronic states, 2 runs (14 atoms): 81 to 117 s each on 8 vCPUs (AMD EPYC).", "rev-vdW-DF2 single point, with a search for lower electronic states, 2 runs (150 atoms): 28 to 34 s each on 16 vCPUs (AMD EPYC).", "RPBE single point, with a search for lower electronic states, 2 runs (150 atoms): 17 to 22 s each on 16 vCPUs (AMD EPYC).", "HSE06-D3(BJ) single point, with a search for lower electronic states, 2 runs (150 atoms): 14 to 21 s each on one H200.", "ωB97M-V single point, with a search for lower electronic states, 2 runs (150 atoms): 23 to 25 s each on one H200.", "rev-vdW-DF2 single points on 4 structures in the DFT code, with a search for lower electronic states (164 atoms): 283 s on 16 vCPUs (Intel Xeon).", "RPBE single points on 4 structures in the DFT code, with a search for lower electronic states (164 atoms): 194 s on 16 vCPUs (Intel Xeon).", "HSE06-D3(BJ) single points on 4 structures in the DFT code, with a search for lower electronic states (164 atoms): 92 s on one H100.", "ωB97M-V single points on 4 structures in the DFT code, with a search for lower electronic states (164 atoms): 98 s on one H100.", "r²SCAN+rVV10 force constants by finite differences in the DFT code, 5 runs (150 to 164 atoms): 1,099 to 2,607 s each on 16 vCPUs (AMD EPYC, Intel Xeon, Intel Xeon 6975P-C).", "r²SCAN+rVV10 force constants by finite differences in the DFT code, 2 runs (14 atoms): 149 to 150 s each on 8 vCPUs (AMD EPYC).", "search for bound states with the learned potential PET-MAD and D3(BJ) (164 atoms): 580 s on 16 vCPUs (AMD EPYC).", "search for low forms with the learned potential PET-MAD and D3(BJ) (150 atoms): 1,243 s on 16 vCPUs (Intel Xeon).", "r²SCAN+rVV10 relaxation of a molecule in the DFT code, with the learned potential OrbMol-v2 choosing the steps, 2 runs (14 atoms): 19 to 37 s each on 16 vCPUs (AMD EPYC).", "HSE06-D3(BJ) single point of a molecule in the DFT code, with a search for lower electronic states (14 atoms): 11 s on one H100.", "ωB97M-V single point of a molecule in the DFT code, with a search for lower electronic states (14 atoms): 19 s on one H100.", "a run of the DFT code that needed more memory (14 atoms): 55 s on 8 vCPUs (AMD EPYC).", "ωB97M-V single point of a molecule in the DFT code, with a search for lower electronic states (14 atoms): 18 s on one H200."]}